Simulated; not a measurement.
{"formula": "Sr6IrAu", "space_group": "C2/m", "property": "optical response and colour of a metal", "method": {"name": "r²SCAN+rVV10", "program": "dft", "known_error": "In our tests on 21 metals, its reflectance near 633 nm missed the measured one by 4 percentage points in the median, but by 19 to 28 in copper, TiN and AuAl₂, and in an earlier test by 38 in VN."}, "notes": ["The spectrum is that of independent particles, without local fields or spin–orbit coupling. The free electrons' damping isn't calculated, but taken as 0.1 eV. The transitions between bands are smeared by 0.1 eV, and their lifetimes, which would smooth peaks and dips, are left out.", "A reflectance is a flat surface's at normal incidence, and the colour is that of its mirror reflection in daylight. They and ε are means over polarisations. The film is free-standing and has that mean ε, and the sunlight is AM1.5G. The sphere is far smaller than the wavelength, and a value for a range is a mean over photon energy.", "Local fields would change ε most for light polarised perpendicular to its layers.", "The lowest plasmon is taken as the first energy at which ε₁ rises through zero with an ε₂ under 2, or under 5 if that zero is sharp. The strongest peak of energy loss can lie far higher."], "values": {"unscreened_plasma_energy_of_free_electrons_eV": 2.55, "least_unscreened_plasma_energy_over_polarisations_eV": 2.42, "polarisation_of_plasmon_and_onset": "in the direction in which the crystal conducts best", "lowest_plasmon_eV": 4.83, "interband_onset_eV": null, "width_of_clear_window_above_plasmon_eV": 0.0, "reflectance_percent": {"450 nm": 47, "550 nm": 55, "633 nm": 57, "650 nm": 57}, "permittivity_at_633_nm": {"ε1": -5.6, "ε2": 9.4}, "interband_ε2": {"0.5 eV": 42, "0.75 eV": 30, "1 eV": 22, "1.25 eV": 19, "1.5 eV": 16, "2 eV": 9.0, "3 eV": 4.0, "5 eV": 2.1}, "plasmonic_quality_−ε1/ε2_at_633_nm": 0.59, "colour_CIELAB": {"L*": 79, "a*": 0, "b*": 9, "C*": 9}, "sunlight_absorbed_by_an_opaque_piece_percent": 43, "daylight_through_a_10_nm_film_percent": 50, "width_of_hyperbolic_range_eV": 0.0, "absorption_of_a_small_sphere_in_water_um2_per_um3": {"400 to 700 nm": 45, "700 to 1350 nm": 8.5}, "mean_interband_ε2_from_800_to_2500_nm": 25}, "structure": {"cell": {"a": 7.482, "b": 12.894, "c": 7.465, "beta": 107.25}, "sites": [["Sr", "4i", 0.2471, 0, 0.7628], ["Sr", "8j", 0.2319, 0.1582, 0.2416], ["Ir", "2a", 0, 0, 0], ["Au", "2d", 0, 0.5, 0.5]], "relaxed_in": "r²SCAN+rVV10", "starting_structure": "a calculated one from the Alexandria database"}, "ground_state": {"method": "r²SCAN+rVV10", "program": "dft", "energy_above_hull_meV_per_atom": 29, "magnetic_order": "none"}, "notes_on_the_results": {"notes": ["The free electrons' plasma energy is 2.55 eV (2.7 along b, 2.6 nearly perpendicular to the ab plane and 2.4 at 6° from a). The plasmon is given for light polarised in the direction in which the crystal conducts best. That polarisation's ε₁ first rises through zero at 3.78 eV, but with an ε₂ of 2.5 that is too damped to count as a plasmon. With such a loss a zero counts only if its width is under a fifth of its energy, and this one's width is 1.11 eV. The lowest zero that is sharp, or has little loss, is the plasmon at 4.83 eV.", "For light polarised in the direction in which the crystal conducts best, the ε₂ of the transitions between bands is already over 1 at 0.3 eV, the lowest energy that is looked at, so no onset is given. It is over 1 at the plasmon, so no clear window, in which it would stay under 1, opens there.", "At 633 nm, depending on the polarisation, the reflectance runs from 52 to 60%, a contrast of 9 points by the unrounded values.", "Between 0.5 and 5 eV, a small sphere of it in water absorbs with its most prominent peak at 3.68 eV, where its cross-section for each volume is 94 μm² per μm³ and ε is −2.1 + 2.9i for the polarisation that absorbs most. The sphere's plasmon needs ε₁ near −3.5 and a small ε₂.", "From 4.50 eV to 4.83 eV, ε₁ is negative for one polarisation and positive for another, and that is the widest of several such stretches. But to count as hyperbolic it has to be larger in size than ε₂ in both, and no such range is 0.05 eV wide. Within that stretch it comes nearest at 4.63 eV, where ε is −0.29 + 2.0i along b and 0.31 + 2.1i at 43° from c."]}, "run_times": {"this_property": ["r²SCAN+rVV10 single point with independent-particle optics (8 atoms, 192 k-points, 96-point k-mesh for the optics, 174 bands, k·p interpolation between the k-points): 45 s on 16 vCPUs (AMD EPYC)."]}}